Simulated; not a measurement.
{"formula": "La2Ir4SnSb3", "space_group": "P-4m2", "property": "Mössbauer parameters", "of": {"nucleus": "119Sn"}, "method": {"name": "r²SCAN", "program": "dft", "known_error": "In our tests its isomer shifts missed 27 measured ones by 0.12 mm/s on average, and its splittings were typically a quarter off, and too large for tin(II)."}, "notes": ["The parameters are for atoms at rest. Velocities are for the γ ray of 23.87 keV. The splitting has the sign of eQVzz, for the excited level's tabulated quadrupole moment Q of −132 mb (Stone, IAEA, INDC(NDS)-0833, 2021).", "The isomer shift is against CaSnO₃ or SnO₂, from the density at the nucleus by a straight line that is fitted to the measured shifts of 27 sites. How well it ranks similar crystals hasn't been tested.", "Spin–orbit coupling is left out, which can move the gradients at and beside Ir, Sn and Sb. In our tests it moved some heavy elements' by next to nothing, and Bi's in Bi₂Se₃ by over half."], "values": {"sites": {"Sn": {"isomer_shift_mm_per_s": 1.53, "quadrupole_splitting_mm_per_s": 0.88, "Vzz_1e21_V_per_m2": -10.6, "asymmetry": 0, "Vzz_axis": "along c"}}}, "structure": {"cell": {"a": 4.475, "c": 10.852}, "sites": [["La", "2g", 0, 0.5, 0.2478], ["Ir", "1a", 0, 0, 0], ["Ir", "1b", 0.5, 0.5, 0], ["Ir", "2g", 0, 0.5, 0.6287], ["Sn", "1c", 0.5, 0.5, 0.5], ["Sb", "1d", 0, 0, 0.5], ["Sb", "2g", 0, 0.5, 0.8656]], "relaxed_in": "r²SCAN", "starting_structure": "a calculated one from the Alexandria database"}, "ground_state": {"method": "r²SCAN", "program": "dft", "energy_above_hull_meV_per_atom": 12, "magnetic_order": "none"}, "notes_on_the_results": {"notes": ["By Löwdin's projections, Sn's valence shell holds 1.35 s and 2.78 p electrons, of which the p orbital along the axis of Vzz holds 1.04 electrons, and the two across it 0.87 each on average. These counts move charge from anions to cations, so they compare only between sites with like neighbours, and to about 0.03 electron. In our tests an imbalance of under 0.2 electron followed the gradient poorly. In a few test crystals an s electron was worth about +3.6 mm/s of shift, and a p electron −0.4."]}, "run_times": {"this_property": ["r²SCAN single point with electric field gradients (10 atoms, 1,960 k-points): 32 s on 16 vCPUs (AMD EPYC).", "r²SCAN single point with electric field gradients (10 atoms, 784 k-points): 70 s on 4 vCPUs (AMD EPYC).", "r²SCAN single point (10 atoms, 384 k-points): 52 s on 4 vCPUs (AMD EPYC).", "Together these used 17 vCPU-minutes."]}}